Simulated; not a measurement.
{"formula": "Zr2NbBi", "space_group": "P4/mmm", "property": "optical response and colour of a metal", "method": {"name": "r²SCAN", "program": "dft", "known_error": "In our tests on 21 metals, its reflectance near 633 nm missed the measured one by 4 percentage points in the median, but by 19 to 28 in copper, TiN and AuAl₂, and in an earlier test by 38 in VN."}, "notes": ["The spectrum is that of independent particles, without local fields or spin–orbit coupling. The free electrons' damping isn't calculated, but taken as 0.1 eV. The transitions between bands are smeared by 0.1 eV, and their lifetimes, which would smooth peaks and dips, are left out.", "A reflectance is a flat surface's at normal incidence, and the colour is that of its mirror reflection in daylight. They and ε are means over polarisations. The film is free-standing and has that mean ε, and the sunlight is AM1.5G. The sphere is far smaller than the wavelength, and a value for a range is a mean over photon energy. The dip is the lowest clear local minimum from 390 to 750 nm, and its place is only rough.", "The lowest plasmon is taken as the first energy at which ε₁ rises through zero with an ε₂ under 2, or under 5 if that zero is sharp. The strongest peak of energy loss can lie far higher. Over 8 eV ε₁ often grazes zero, so the plasmon can be many eV wide, and another zero could have counted. Its energy hasn't been tested against measurement."], "values": {"unscreened_plasma_energy_of_free_electrons_eV": 4.03, "least_unscreened_plasma_energy_over_polarisations_eV": 3.74, "polarisation_of_plasmon_and_onset": "along c", "lowest_plasmon_eV": 12.19, "interband_onset_eV": null, "reflectance_percent": {"450 nm": 53, "550 nm": 53, "633 nm": 53, "650 nm": 53}, "permittivity_at_633_nm": {"ε1": 7.4, "ε2": 25}, "dip_in_reflectance": {"wavelength_nm": 410, "reflectance_percent": 50}, "interband_ε2": {"0.5 eV": 20, "0.75 eV": 31, "1 eV": 34, "1.25 eV": 31, "1.5 eV": 28, "2 eV": 25, "3 eV": 18, "5 eV": 11}, "colour_CIELAB": {"L*": 78, "a*": 2, "b*": 1, "C*": 2}, "sunlight_absorbed_by_an_opaque_piece_percent": 44, "daylight_through_a_10_nm_film_percent": 19, "width_of_hyperbolic_range_eV": 0.0, "absorption_of_a_small_sphere_in_water_um2_per_um3": {"400 to 700 nm": 11, "700 to 1350 nm": 4.2}, "mean_interband_ε2_from_800_to_2500_nm": 30}, "structure": {"cell": {"a": 3.703, "c": 6.404}, "sites": [["Zr", "2g", 0, 0, 0.2406], ["Nb", "1c", 0.5, 0.5, 0], ["Bi", "1d", 0.5, 0.5, 0.5]], "relaxed_in": "r²SCAN", "starting_structure": "a calculated one from the Alexandria database"}, "ground_state": {"method": "r²SCAN", "program": "dft", "energy_above_hull_meV_per_atom": 70, "magnetic_order": "none"}, "notes_on_the_results": {"notes": ["The free electrons' plasma energy is 4.03 eV (3.7 across c and 4.6 along c). The plasmon is given for light polarised along c, where the crystal conducts best. That polarisation's ε₁ first rises through zero at 0.59 eV, but with an ε₂ of 44 that is too damped to count as a plasmon. The lowest zero that is sharp, or has little loss, is the plasmon at 12.19 eV.", "Up to 8 eV, the mean ε₂ of the transitions between bands has a local peak of 34 at 1.0 eV. For light polarised along c, the ε₂ of the transitions between bands is already over 1 at 0.3 eV, the lowest energy that is looked at, so no onset is given. A clear window, in which it stays under 1 just above the plasmon, is looked for only where the plasmon lies under 5 eV.", "At 633 nm, depending on the polarisation, it reflects 56% across c and 47% along c, a contrast of 9 points.", "The absorption of a small sphere of it in water has no strong, clear peak between 0.5 and 5 eV, but rises to 48 μm² per μm³ by 5 eV. The sphere's plasmon needs ε₁ near −3.5 and a small ε₂.", "From 1.30 eV to 1.77 eV, ε₁ is negative for one polarisation and positive for another, and that is the widest of several such stretches. But to count as hyperbolic it has to be larger in size than ε₂ in both, and no such range is 0.05 eV wide. Within that stretch it comes nearest at 1.56 eV, where ε is 12 + 26i across c and −8.0 + 26i along c."]}, "run_times": {"this_property": ["r²SCAN single point with independent-particle optics (4 atoms, 648 k-points, 324-point k-mesh for the optics, 68 bands, k·p interpolation between the k-points): 36 s on 4 vCPUs (Intel Xeon)."]}}